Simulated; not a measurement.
{"property": "formation energy and charge levels of a defect in a 2D semiconductor or insulator", "host": "monolayer HfS₂ (1T)", "formula": "HfS2", "defect": "Cd on a site of Hf", "symbol": "Cd_Hf", "series": ["Atoms on a site of Hf, in monolayer HfS₂, with what is put in changing", "Monolayers with Cd on the site of a cation, with the host changing"], "method": "Plane-wave PAW DFT in our DFT code, on a free-standing monolayer that repeats only in its plane, with no symmetry and no vibrations. r²SCAN+rVV10 made 92 rough relaxations in a cell of 36 sites at one k-point, from different sites, remade bonds, random moves and net spins, and from the lowest neutral shapes among 120 relaxations in a learned potential. The search had no starts from the learned potential PET-MAD. In 3,051 other cases its starts gave a neutral form over 0.1 eV (4% of a typical gap) below the other first starts' in 1.0%, and such a form of another defect in 2.4%. That test covered only neutral states. r²SCAN+rVV10 relaxed the lowest few at each charge in the main cell of 108 sites at Γ, and HSE06, which has no dispersion here, relaxed the lowest few of those, and each charge's shape at the next. r²SCAN+rVV10 also tried HSE06's lowest. rev-vdW-DF2 relaxed only r²SCAN+rVV10's lowest, or failing that HSE06's. Each of these three functionals has its own lattice, which is held. Forces were brought under 0.025 eV/Å. The charges from −2 to +2 were tried. The screened hybrid is a single point on HSE06's structure. It is r²SCAN with a share of exact exchange that follows the sheet's calculated screening, from 10% at short range to 100% at long range. Spin–orbit coupling is only in the values that name it, which are single points with any moment along the normal. Each listed charge's lowest state in the main cell was tested by our DFT code's search for lower electronic states. A charged cell is corrected to a lone defect by our own form of the dielectric-slab correction (after Komsa and others, Phys. Rev. X 4, 031044), with r²SCAN+rVV10's static polarisabilities and the far atoms' potentials.", "lab_check_and_known_error": "This kind missed its lab check for levels, sites and ionisation energies, and passed it for the type of doping. The levels were measured by tunnelling in Mo and W dichalcogenides on substrates, while these sheets are free, and are themselves uncertain by 0.1 to 0.35 eV. With spin–orbit shifts added, HSE06's one-electron levels missed 21 measured depths by 0.30 eV on average (14% of the gap, against a mark of 10%), mostly by being shallower, and ordered 87% of clearly different pairs rightly. Its charge transition levels missed 12 by 0.29 eV (15%), the screened hybrid's by 0.27 (14%), and both ordered only 55% rightly. HSE06 had the measured type of doping in 24 of 26 cases, and the site, shape or spin in 10 of 14, some of them measured on thicker crystals, and two hosts' ionisation energies missed by 3% on average. Before doubtful measurements were set aside those were 25 of 29, 10 of 15 and, for three hosts, 6%. No formation energy was checked against a measurement. In r²SCAN+rVV10, and mostly in Mo and W dichalcogenides, a cell about twice as large moved formation energies and levels by 0.02 eV on average (under 1% of the mean energy or gap), though a shallow carrier's can move by 0.2. In that functional VASP repeated 49 formation energies to 0.02 eV on average (0.7% of their mean size), and 99 levels to under 0.01 eV (0.3% of the gap). In 59 cases from across this kind, a search with three times the starts found an HSE06 state that was over 0.1 eV lower (4% of a typical gap) at 10 of 195 charges, by up to 0.85 eV, though at none in a Mo or W dichalcogenide.", "definitions": "A defect counts as named while its guests stay near their sites and no other atom leaves its own by most of a bond. Other defects of the same atoms, such as swaps, weren't searched in full. Charge transition levels are thermodynamic, between the lowest shapes and spins found at each charge, and include the weakly screened energy of charging a sheet in vacuum. Of the band gaps, only the screened hybrid's and G₀W₀'s have that energy too, so a level just beyond another method's edge (a negative depth) can be inside a free sheet's gap. The screened hybrid's depths can be a few tenths of an eV too large, as its gap is mostly wider than G₀W₀'s and lacks spin–orbit coupling. A substrate or a dielectric would narrow the gap, and make donors and acceptors shallower. A carrier spreads over the cell if its mean weight on the outer half of the atoms is over 60% of that on all. A charge that is only such a carrier isn't counted, and a method that doesn't hold a charge has no value for its levels. A defect that is positive at mid-gap acts as a donor, and one that is negative as an acceptor, while a neutral one may still be a deep trap. There two charges are given where a level lies within 0.1 eV, and a neutral defect's spread carrier counts as given up. The screening length is 2π times the in-plane polarisability. One-electron levels are Kohn–Sham eigenvalues above that method's valence band, aligned by the far atoms with no charge correction. They're among the ten bands on either side of the last filled one, less those that spread over the cell. Without spin or spin–orbit coupling each holds two electrons. HSE06's solid reservoirs have r²SCAN+rVV10's cells, which are scaled to its own minimum unless they hold layers, chains or molecules. In a limit that is rich in one of the host's elements, the monolayer sets the other's, and no further compound is considered. A method in which the monolayer is unstable against its elements has no such limits. Heights count from the bent sheet, and nearest atoms are in Å from the defect's middle, with z along the normal. Moments are Hirshfeld's. A small v is a vacancy.", "notes": ["Cd_Hf(+2) fits the model of its charge poorly, so its correction is less sure.", "Cd_Hf(+1) is counted, in r²SCAN+rVV10 and the runs that start from it, with another shape. There: One Cd lies 1.30 Å along the normal and 0.10 Å sideways from a site of Hf, with 3 S at 2.46 Å. From it, that site's other neighbours are 3 S at 3.09 (×2) and 3.58 Å. Of the host's atoms, these have drawn together: S–S from 3.63 to 2.01 Å. Of the host's atoms, these have drawn apart: Hf–S from 2.54 to 3.50 Å and Hf–S from 2.54 to 3.52 Å. The sheet bends by 0.3 Å across the cell.", "In HSE06 the charge +2 is stable over less than 0.15 eV, which is within the method's error."], "host_values": {"lattice_constants_Å": {"HSE06": [3.649], "r²SCAN+rVV10": [3.633], "rev-vdW-DF2": [3.629]}, "bonds_in_HSE06_Å": {"Hf–S": [2.55]}, "band_gap_eV": {"HSE06": 2.18, "screened hybrid": 3.05, "r²SCAN+rVV10": 1.63, "rev-vdW-DF2": 1.22, "r²SCAN+rVV10 with spin–orbit coupling": 1.56, "G₀W₀ from r²SCAN, on HSE06's structure": 3.04}, "valence_band_from_the_vacuum_eV": {"HSE06": -7.06, "screened hybrid": -7.5, "r²SCAN+rVV10": -6.71, "rev-vdW-DF2": -6.52, "r²SCAN+rVV10 with spin–orbit coupling": -6.64}, "static_screening_length_in_r²SCAN+rVV10_Å": 101.8, "carriers_trapped_by_the_perfect_sheet": {"about": "In the same cells and methods, the sheet with no defect was searched for a pair of holes or of electrons that traps itself, from joined atoms and broken bonds, and in HSE06 for a single carrier, from a few distortions. A positive depth means that they are lower trapped than in the band, and a negative one that the state is metastable. No barrier to trapping was calculated, and none of this was checked against a measurement.", "states": [{"carriers": "two holes", "structure_in_HSE06": "Of the host's atoms, these have drawn together: S–S from 3.65 to 2.09 Å. Of the host's atoms, these have drawn apart: Hf–S from 2.55 to 3.66 Å (×2). The sheet bends by 0.2 Å across the cell.", "transition": "(+2/0)", "above_the_valence_band_eV": {"HSE06": -0.27, "screened hybrid": 0.06, "r²SCAN+rVV10": -0.7}}]}, "formation_energy_eV_per_formula_unit": {"HSE06": -5.32, "r²SCAN+rVV10": -5.21, "rev-vdW-DF2": -4.72}}, "formation_energy_when_neutral_eV": {"from hcp Cd and hcp Hf": {"HSE06": 6.1, "r²SCAN+rVV10": 6.16, "rev-vdW-DF2": 5.73}, "on the two limits": "They are lower bounds, since a guest's own compounds with the host's elements may form first, which can raise them by several eV.", "Hf-rich, with Cd from hcp Cd": {"HSE06": 6.1, "r²SCAN+rVV10": 6.16, "rev-vdW-DF2": 5.73}, "S-rich, with Cd from hcp Cd": {"HSE06": 0.78, "r²SCAN+rVV10": 0.96, "rev-vdW-DF2": 1.01}}, "charge_with_the_Fermi_level_at_mid_gap": {"HSE06": "-2", "screened hybrid": "-2", "r²SCAN+rVV10": "-2", "rev-vdW-DF2": "-1 or -2"}, "charges_stable_within_the_gap": {"HSE06": [2, 0, -2], "screened hybrid": [2, 0, -2]}, "charge_transition_levels": [{"transition": "(+2/+1)", "caution": "Some of these results are doubtful; see the notes after them.", "from_the_vacuum_eV": {"HSE06": -6.77, "screened hybrid": -6.99, "r²SCAN+rVV10": -6.92, "rev-vdW-DF2": -6.87, "r²SCAN+rVV10 with spin–orbit coupling": -6.93}, "above_the_valence_band_eV": {"HSE06": 0.29, "screened hybrid": 0.51, "r²SCAN+rVV10": -0.21, "rev-vdW-DF2": -0.35, "r²SCAN+rVV10 with spin–orbit coupling": -0.29}, "below_the_conduction_band_eV": {"HSE06": 1.9, "screened hybrid": 2.55, "r²SCAN+rVV10": 1.84, "rev-vdW-DF2": 1.57, "r²SCAN+rVV10 with spin–orbit coupling": 1.85}, "notes_on_the_results": {"caution": ["At the charge +1, r²SCAN+rVV10 has another shape or spin than HSE06, and rev-vdW-DF2 starts from that. At the charge +1 the carrier is lower when spread over the cell in r²SCAN+rVV10, where a higher state that holds it is counted. At the charge +2 the same atoms were 1.1 eV lower as another defect, in r²SCAN+rVV10's rough search, which isn't counted. In HSE06 the charge +1 is never the lowest (negative U)."]}}, {"transition": "(+1/0)", "caution": "Some of these results are doubtful; see the notes after them.", "from_the_vacuum_eV": {"HSE06": -7.13, "screened hybrid": -7.17, "r²SCAN+rVV10": -7.17, "rev-vdW-DF2": -7.09, "r²SCAN+rVV10 with spin–orbit coupling": -7.16}, "above_the_valence_band_eV": {"HSE06": -0.07, "screened hybrid": 0.33, "r²SCAN+rVV10": -0.46, "rev-vdW-DF2": -0.57, "r²SCAN+rVV10 with spin–orbit coupling": -0.52}, "below_the_conduction_band_eV": {"HSE06": 2.25, "screened hybrid": 2.73, "r²SCAN+rVV10": 2.09, "rev-vdW-DF2": 1.79, "r²SCAN+rVV10 with spin–orbit coupling": 2.09}, "notes_on_the_results": {"caution": ["At the charge +1, r²SCAN+rVV10 has another shape or spin than HSE06, and rev-vdW-DF2 starts from that. At the charge +1 the carrier is lower when spread over the cell in r²SCAN+rVV10, where a higher state that holds it is counted. In HSE06 the charge +1 is never the lowest (negative U)."]}}, {"transition": "(0/-1)", "caution": "Some of these results are doubtful; see the notes after them.", "from_the_vacuum_eV": {"HSE06": -5.93, "screened hybrid": -6.14, "r²SCAN+rVV10": -6.25, "rev-vdW-DF2": -6.29, "r²SCAN+rVV10 with spin–orbit coupling": -6.25}, "above_the_valence_band_eV": {"HSE06": 1.13, "screened hybrid": 1.36, "r²SCAN+rVV10": 0.46, "rev-vdW-DF2": 0.23, "r²SCAN+rVV10 with spin–orbit coupling": 0.39}, "below_the_conduction_band_eV": {"HSE06": 1.05, "screened hybrid": 1.7, "r²SCAN+rVV10": 1.17, "rev-vdW-DF2": 1.0, "r²SCAN+rVV10 with spin–orbit coupling": 1.17}, "notes_on_the_results": {"caution": ["The defect overlaps its images, so this value depends on the cell's size. In r²SCAN+rVV10 it moves by -0.12 eV from Γ to the zone's boundary. In r²SCAN+rVV10, rev-vdW-DF2 and r²SCAN+rVV10 with spin–orbit coupling a carrier spreads over the cell, unlike in HSE06. In HSE06 the charge -1 is never the lowest (negative U)."]}}, {"transition": "(-1/-2)", "caution": "Some of these results are doubtful; see the notes after them.", "from_the_vacuum_eV": {"HSE06": -6.24, "screened hybrid": -6.27, "r²SCAN+rVV10": -6.11, "rev-vdW-DF2": -5.92, "r²SCAN+rVV10 with spin–orbit coupling": -6.1}, "above_the_valence_band_eV": {"HSE06": 0.81, "screened hybrid": 1.23, "r²SCAN+rVV10": 0.6, "rev-vdW-DF2": 0.6, "r²SCAN+rVV10 with spin–orbit coupling": 0.54}, "below_the_conduction_band_eV": {"HSE06": 1.37, "screened hybrid": 1.83, "r²SCAN+rVV10": 1.02, "rev-vdW-DF2": 0.63, "r²SCAN+rVV10 with spin–orbit coupling": 1.02}, "notes_on_the_results": {"caution": ["In r²SCAN+rVV10, rev-vdW-DF2 and r²SCAN+rVV10 with spin–orbit coupling a carrier spreads over the cell, unlike in HSE06. In HSE06 the charge -1 is never the lowest (negative U)."]}}, {"transition": "(+2/0)", "caution": "Some of these results are doubtful; see the notes after them.", "from_the_vacuum_eV": {"HSE06": -6.95, "screened hybrid": -7.08, "r²SCAN+rVV10": -7.05, "rev-vdW-DF2": -6.98, "r²SCAN+rVV10 with spin–orbit coupling": -7.05}, "above_the_valence_band_eV": {"HSE06": 0.11, "screened hybrid": 0.42, "r²SCAN+rVV10": -0.34, "rev-vdW-DF2": -0.46, "r²SCAN+rVV10 with spin–orbit coupling": -0.41}, "below_the_conduction_band_eV": {"HSE06": 2.07, "screened hybrid": 2.64, "r²SCAN+rVV10": 1.96, "rev-vdW-DF2": 1.68, "r²SCAN+rVV10 with spin–orbit coupling": 1.97}, "notes_on_the_results": {"caution": ["At the charge +2 the same atoms were 1.1 eV lower as another defect, in r²SCAN+rVV10's rough search, which isn't counted."]}}, {"transition": "(0/-2)", "from_the_vacuum_eV": {"HSE06": -6.09, "screened hybrid": -6.2, "r²SCAN+rVV10": -6.18, "rev-vdW-DF2": -6.11, "r²SCAN+rVV10 with spin–orbit coupling": -6.18}, "above_the_valence_band_eV": {"HSE06": 0.97, "screened hybrid": 1.29, "r²SCAN+rVV10": 0.53, "rev-vdW-DF2": 0.41, "r²SCAN+rVV10 with spin–orbit coupling": 0.46}, "below_the_conduction_band_eV": {"HSE06": 1.21, "screened hybrid": 1.76, "r²SCAN+rVV10": 1.09, "rev-vdW-DF2": 0.81, "r²SCAN+rVV10 with spin–orbit coupling": 1.1}}], "agreement_of_the_methods": "HSE06, r²SCAN+rVV10 and rev-vdW-DF2 agree on the sign of the formation energy from the elements, and span 0.43 eV, or 7% of the largest. HSE06, screened hybrid, r²SCAN+rVV10 and rev-vdW-DF2 agree on its charge at mid-gap, though a level lies close to there. From the vacuum, the 4 functionals' (+2/+1) levels span 0.22 eV, or 10% of HSE06's gap. From the vacuum, the 4 functionals' (+1/0) levels span 0.08 eV, or 4% of HSE06's gap. From the vacuum, the 4 functionals' (0/-1) levels span 0.36 eV, or 16% of HSE06's gap. From the vacuum, the 4 functionals' (-1/-2) levels span 0.35 eV, or 16% of HSE06's gap. From the vacuum, the 4 functionals' (+2/0) levels span 0.13 eV, or 6% of HSE06's gap. From the vacuum, the 4 functionals' (0/-2) levels span 0.11 eV, or 5% of HSE06's gap.", "states": [{"charge": 2, "method": "HSE06", "net_spin_μB": 0, "structure": "One S lies 0.20 Å inwards and 1.28 Å sideways from a site of S, with 1 S at 2.10 Å, 1 Cd at 2.66 Å and 1 Hf at 2.77 Å. From it, that site's other neighbours are 1 Hf at 3.95 Å. One Cd lies 1.29 Å along the normal and 0.30 Å sideways from a site of Hf, with 4 S at 2.49 (×2), 2.51 and 2.66 Å and 1 Hf at 3.56 Å. From it, that site's other neighbours are 2 S at 3.39 and 4.26 Å. Those two sites are 2.54 Å apart. Of the host's atoms, these have drawn together: S–S from 3.65 to 2.09 Å. Of the host's atoms, these have drawn apart: Hf–S from 2.55 to 3.40 Å. The sheet bends by 0.5 Å across the cell.", "Bader_charges_e": ["S -0.54", "Cd +0.95"], "one_electron_levels_in_the_gap_eV": {"HSE06": [], "r²SCAN+rVV10 with spin–orbit coupling": []}, "charge_correction_eV": 1.88, "nearest_atoms": ["S -0.28 -0.26 -0.91", "Cd 0.50 -0.27 1.63", "S 0.46 -2.20 -1.16", "S -1.48 -1.71 2.07", "S 2.75 -1.33 1.69", "S 0.77 2.14 2.26", "Hf -2.78 -0.49 0.27", "S 3.13 1.50 -1.20", "Hf -0.99 3.24 0.79", "S -2.83 -2.47 -1.24", "S -4.46 0.73 -1.26", "S -2.60 3.90 -1.05", "Hf 2.62 -3.34 0.19", "S 0.79 3.84 -0.79", "S -2.76 1.69 1.61", "Hf -1.13 -3.54 0.38", "Hf 4.55 -0.25 0.34", "Hf 2.59 2.96 0.83"], "next_states_found": [{"higher_by_eV": {"HSE06": 0.06}, "net_spin_μB": 0, "structure": "One S lies 0.59 Å beyond the sheet's outer plane of atoms, with 1 S at 2.08 Å and 2 Hf at 2.45 and 2.88 Å. One S lies 0.37 Å along the normal and 1.30 Å sideways from a site of Hf, with 1 S at 2.09 Å, 1 Cd at 2.53 Å and 2 Hf at 2.67 and 2.76 Å. From it, that site's other neighbours are 3 S at 3.46, 4.07 and 4.15 Å. One Cd lies 1.20 Å along the normal and 0.61 Å sideways from a site of Hf, with 4 S at 2.42 (×2), 2.53 and 2.80 Å and 2 Hf at 3.34 and 3.37 Å. A site of S is empty, and around it Hf–Hf is 3.49 Å, against 3.65 Å in the perfect sheet. A site of S is empty, and around it Hf–Hf is 4.39 Å, against 3.65 Å in the perfect sheet. Of the host's atoms, these have drawn apart: Hf–S from 2.55 to 3.00 Å. The sheet bends by 0.5 Å across the cell."}, {"higher_by_eV": {"HSE06": 0.44}, "net_spin_μB": 0, "structure": "One S lies 0.40 Å inwards and 1.06 Å sideways from a site of S, with 2 S at 2.07 and 2.11 Å and 1 Hf at 3.03 Å. From it, that site's other neighbours are 1 Hf at 3.41 Å. One S lies 0.85 Å inwards and 0.63 Å sideways from a site of S, with 1 S at 2.11 Å, 2 Hf at 2.64 and 2.91 Å and 1 Cd at 2.68 Å. One Cd lies 1.98 Å along the normal and 0.66 Å sideways from a site of Hf, with 3 S at 2.41 (×2) and 2.68 Å and 2 Hf at 3.63 and 3.67 Å. From it, that site's other neighbours are 2 S at 3.23 and 4.79 Å. Of the host's atoms, these have drawn apart: Hf–S from 2.55 to 3.03 Å. The sheet bends by 0.5 Å across the cell."}]}, {"charge": 1, "method": "HSE06", "net_spin_μB": 1, "structure": "One Cd lies 0.29 Å along the normal and 0.33 Å sideways from a site of Hf, with 5 S at 2.53, 2.57 (×3) and 2.72 Å and 4 Hf at 3.34, 3.44, 3.55 and 3.73 Å. From it, that site's other neighbours are 1 S at 3.74 Å. Of the host's atoms, these have drawn together: S–S from 3.65 to 2.09 Å. Of the host's atoms, these have drawn apart: Hf–S from 2.55 to 3.54 Å. The sheet bends by 0.2 Å across the cell.", "largest_moments_μB": ["S 0.48", "S 0.29"], "Bader_charges_e": ["Cd +0.92"], "one_electron_levels_in_the_gap_eV": {"HSE06": ["0.77: down, empty, 87% on S, 9% on Hf"], "r²SCAN+rVV10 with spin–orbit coupling": ["0.26: empty"]}, "charge_correction_eV": 0.46, "nearest_atoms": ["Cd 0.00 0.00 0.44", "S 0.34 -2.11 -1.25", "S 2.13 -1.09 1.25", "S -1.58 1.06 -1.28", "S -1.79 -1.28 1.77", "S 0.27 2.17 1.80", "S 2.70 1.66 -1.55", "Hf -3.32 -0.07 0.16", "Hf -1.53 3.07 0.20", "Hf -1.53 -3.20 0.23", "Hf 2.06 3.11 0.48", "Hf 2.20 -3.32 0.00", "Hf 4.10 -0.10 0.00"], "next_states_found": [{"higher_by_eV": {"HSE06": 0.02}, "net_spin_μB": 1, "structure": "One Cd lies 1.38 Å along the normal and 0.09 Å sideways from a site of Hf, with 3 S at 2.46 Å. From it, that site's other neighbours are 3 S at 3.27 (×2) and 3.63 Å. Of the host's atoms, these have drawn together: S–S from 3.65 to 1.98 Å. Of the host's atoms, these have drawn apart: Hf–S from 2.55 to 3.63 Å (×2). The sheet bends by 0.3 Å across the cell."}, {"higher_by_eV": {"HSE06": 1.32}, "net_spin_μB": 1, "structure": "One S lies 0.15 Å inwards and 1.29 Å sideways from a site of S, with 1 S at 2.10 Å, 1 Cd at 2.65 Å and 1 Hf at 2.79 Å. From it, that site's other neighbours are 1 Hf at 3.96 Å. One Cd lies 1.23 Å along the normal and 0.29 Å sideways from a site of Hf, with 4 S at 2.49 (×2), 2.51 and 2.65 Å and 1 Hf at 3.56 Å. From it, that site's other neighbours are 2 S at 3.38 and 4.23 Å. Those two sites are 2.55 Å apart. Of the host's atoms, these have drawn together: S–S from 3.65 to 2.09 Å. Of the host's atoms, these have drawn apart: Hf–S from 2.55 to 3.41 Å. The sheet bends by 0.5 Å across the cell."}]}, {"charge": 0, "method": "HSE06", "net_spin_μB": 0, "structure": "One Cd lies 0.22 Å along the normal and 0.22 Å sideways from a site of Hf, with 5 S at 2.58 (×2), 2.64, 2.67 and 2.73 Å and 5 Hf at 3.41, 3.43, 3.60 (×2) and 3.82 Å. From it, that site's other neighbours are 1 S at 3.64 Å. Of the host's atoms, these have drawn together: S–S from 3.65 to 2.09 Å. Of the host's atoms, these have drawn apart: Hf–S from 2.55 to 3.56 Å. The sheet bends by 0.2 Å across the cell.", "Bader_charges_e": ["Cd +0.95"], "one_electron_levels_in_the_gap_eV": {"HSE06": [], "r²SCAN+rVV10 with spin–orbit coupling": []}, "nearest_atoms": ["Cd 0.00 0.00 0.32", "S -1.66 1.22 -1.33", "S -1.89 -1.15 1.62", "S 2.12 -0.94 1.44", "S 0.17 -2.06 -1.47", "S 0.16 2.26 1.73", "S 2.61 1.80 -1.49", "Hf -3.40 0.08 0.06", "Hf -1.60 -3.02 -0.02", "Hf 1.98 -2.98 -0.06", "Hf -1.62 3.21 0.16", "Hf 1.95 3.28 0.51", "Hf 3.95 0.07 0.16"], "next_states_found": [{"higher_by_eV": {"HSE06": 0.11}, "net_spin_μB": 0, "structure": "One Cd lies 1.36 Å along the normal and 0.66 Å sideways from a site of Hf, with 4 S at 2.40, 2.43, 2.57 and 2.85 Å and 2 Hf at 3.34 Å. From it, that site's other neighbours are 2 S at 3.21 and 4.06 Å. Of the host's atoms, these have drawn together: S–S from 3.56 to 2.12 Å. The sheet bends by 0.4 Å across the cell."}, {"higher_by_eV": {"HSE06": 0.33}, "net_spin_μB": 0, "structure": "One S lies 0.13 Å inwards and 1.27 Å sideways from a site of S, with 1 S at 2.10 Å, 1 Cd at 2.67 Å and 1 Hf at 2.69 Å. From it, that site's other neighbours are 1 Hf at 3.90 Å. One Cd lies 1.17 Å along the normal and 0.19 Å sideways from a site of Hf, with 4 S at 2.50 (×2), 2.54 and 2.67 Å and 1 Hf at 3.61 Å. From it, that site's other neighbours are 2 S at 3.31 and 3.56 Å. Those two sites are 2.54 Å apart. The sheet bends by 0.3 Å across the cell."}]}, {"charge": -1, "method": "HSE06", "net_spin_μB": 1, "structure": "One Cd lies on a site of Hf, with 6 S at 2.62 (×4) and 2.78 (×2) Å and 6 Hf at 3.59 (×2) and 3.62 (×4) Å. The sheet bends by 0.2 Å across the cell.", "largest_moments_μB": ["S 0.21", "S 0.21", "S 0.20", "S 0.20", "Cd 0.06"], "Bader_charges_e": ["Cd +0.97"], "one_electron_levels_in_the_gap_eV": {"HSE06": ["0.50: down, empty, 85% on S, 8% on Hf, 7% on Cd"], "r²SCAN+rVV10 with spin–orbit coupling": ["0.07: partly filled"]}, "charge_correction_eV": 0.48, "nearest_atoms": ["Cd 0.00 0.00 0.00", "S 1.93 1.06 -1.42", "S -0.05 2.20 1.41", "S -1.93 -1.05 1.42", "S 0.05 -2.20 -1.42", "S 1.95 -1.12 1.63", "S -1.95 1.13 -1.63", "Hf -1.80 -3.11 0.00", "Hf 1.80 3.12 0.00", "Hf 1.84 -3.11 0.18", "Hf -3.62 0.04 -0.17", "Hf 3.62 -0.03 0.18", "Hf -1.84 3.12 -0.18"]}, {"charge": -2, "method": "HSE06", "net_spin_μB": 0, "structure": "One Cd lies on a site of Hf, with 6 S at 2.71 Å and 6 Hf at 3.58 Å.", "Bader_charges_e": ["Cd +1.00"], "one_electron_levels_in_the_gap_eV": {"HSE06": [], "r²SCAN+rVV10 with spin–orbit coupling": []}, "charge_correction_eV": 1.92, "nearest_atoms": ["Cd 0.00 0.00 -0.01", "S 0.00 2.26 1.49", "S -1.95 -1.13 1.49", "S 1.96 -1.13 1.49", "S 0.00 -2.26 -1.51", "S 1.96 1.13 -1.51", "S -1.96 1.13 -1.51", "Hf 1.79 3.10 -0.01", "Hf -1.79 -3.09 -0.01", "Hf 1.79 -3.10 -0.01", "Hf -1.79 3.10 -0.01", "Hf 3.58 0.00 -0.01", "Hf -3.58 0.00 -0.01"]}], "lowest_neutral_shapes_of_the_search": [{"method": "r²SCAN+rVV10, roughly, in the small cell", "above_the_lowest_eV": 0.0, "net_spin_μB": 0, "structure": "One Cd lies 0.13 Å along the normal and 0.22 Å sideways from a site of Hf, with 5 S at 2.58 (×2), 2.63 (×2) and 2.71 Å and 5 Hf at 3.43 (×2), 3.53, 3.55 and 3.79 Å. From it, that site's other neighbours are 1 S at 3.58 Å. Of the host's atoms, these have drawn together: S–S from 3.63 to 2.10 Å. Of the host's atoms, these have drawn apart: Hf–S from 2.54 to 3.57 Å."}, {"method": "r²SCAN+rVV10, roughly, in the small cell", "above_the_lowest_eV": 0.17, "net_spin_μB": 0, "structure": "One Cd lies on a site of Hf, with 6 S at 2.62 (×4) and 2.76 (×2) Å and 6 Hf at 3.59 (×2) and 3.62 (×4) Å."}, {"method": "r²SCAN+rVV10, roughly, in the small cell", "above_the_lowest_eV": 0.24, "net_spin_μB": 0, "structure": "One Cd lies 1.31 Å along the normal and 0.66 Å sideways from a site of Hf, with 4 S at 2.39, 2.42, 2.55 and 2.84 Å and 2 Hf at 3.30 Å. From it, that site's other neighbours are 2 S at 3.14 and 4.02 Å. Of the host's atoms, these have drawn together: S–S from 3.56 to 2.15 Å. The sheet bends by 0.2 Å across the cell."}, {"method": "r²SCAN+rVV10, roughly, in the small cell", "above_the_lowest_eV": 0.47, "net_spin_μB": 0, "structure": "One S lies 0.06 Å inwards and 1.19 Å sideways from a site of S, with 1 S at 2.12 Å, 1 Hf at 2.67 Å and 1 Cd at 2.70 Å. From it, that site's other neighbours are 1 Hf at 3.80 Å. One Cd lies 1.08 Å along the normal and 0.16 Å sideways from a site of Hf, with 4 S at 2.48, 2.50 (×2) and 2.70 Å and 3 Hf at 3.61 and 3.81 (×2) Å. From it, that site's other neighbours are 2 S at 3.23 and 3.48 Å. Those two sites are 2.54 Å apart."}], "run_times": ["r²SCAN+rVV10 single point in our DFT code (36 atoms): 14 s on 4 vCPUs (AMD EPYC).", "r²SCAN+rVV10 rough relaxations of the search, up to eight in turn, in our DFT code, 17 runs (36 atoms): 44 to 859 s each on 4 vCPUs (AMD EPYC 9755).", "relaxations with a learned potential, and not DFT (36 atoms): 10 s on one shared H100.", "r²SCAN+rVV10 single point in our DFT code, 7 runs (108 atoms): 43 to 227 s each on 16 vCPUs (AMD EPYC, AMD EPYC 9755).", "r²SCAN+rVV10 relaxation in our DFT code, 14 runs (108 atoms): 149 to 859 s each on 16 vCPUs (AMD EPYC 9755).", "HSE06 single point in our DFT code (108 atoms): 17 s on one H200.", "HSE06 relaxation in our DFT code, 18 runs (108 atoms): 13 to 43 s each on one H100.", "HSE06 search for a lower electronic state in our DFT code, 7 runs (108 atoms): 33 to 47 s each on one H100.", "r²SCAN+rVV10 search for a lower electronic state in our DFT code, 6 runs (108 atoms): 415 to 569 s each on 16 vCPUs (AMD EPYC 9755).", "screened hybrid single point in our DFT code (108 atoms): 38 s on one H200.", "screened hybrid single point with a search for a lower electronic state in our DFT code, 5 runs (108 atoms): 42 to 99 s each on one H100.", "rev-vdW-DF2 single point in our DFT code (108 atoms): 30 s on 16 vCPUs (AMD EPYC).", "rev-vdW-DF2 relaxation with a search for a lower electronic state in our DFT code, 5 runs (108 atoms): 131 to 513 s each on 16 vCPUs (AMD EPYC 9755).", "r²SCAN+rVV10 spin–orbit single point in our DFT code (108 atoms): 22 s on one H100.", "r²SCAN+rVV10 spin–orbit single point with a search for a lower electronic state in our DFT code, 5 runs (108 atoms): 19 to 42 s each on one H100."]}